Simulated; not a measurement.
{"formula": "Ti3AuZn2", "space_group": "P4/mmm", "property": "altermagnetism and spin splitting", "method": {"name": "r²SCAN", "program": "dft", "known_error": "Its classing of a given order agreed with a second analysis for all 137 antiferromagnets in our tests, so it is as sure as the calculated order and structure."}, "notes": ["The values leave out spin–orbit coupling.", "The remaining notes are on the crystal's structure and ground state.", "r²SCAN can give a metal moments that are too large, or that the real one lacks, and can choose the wrong order."], "caution": "The crystal's structure or ground state is in some doubt; see the notes after the results.", "values": {"is_altermagnet": false, "largest_spin_moment_within_a_sphere_μB": 0.79}, "structure": {"cell": {"a": 2.858, "c": 11.683}, "sites": [["Ti", "1a", 0, 0, 0], ["Ti", "2g", 0, 0, 0.3255], ["Au", "1d", 0.5, 0.5, 0.5], ["Zn", "2h", 0.5, 0.5, 0.1635]], "relaxed_in": "r²SCAN", "starting_structure": "a calculated one from the Alexandria database"}, "ground_state": {"method": "r²SCAN", "program": "dft", "energy_above_hull_meV_per_atom": 41, "magnetic_order": "antiferromagnetic", "kind_of_order_is_decided_in_this_method": false}, "notes_on_the_results": {"notes": ["In the calculated order, spins are parallel out to 2.86 Å, and opposed in all of the Ti1–Ti2 pairs at 3.80 Å and in none of the Ti1–Ti1 pairs at 4.04 Å. An element's sites are numbered as they come in the structure. The real crystal's pattern can be another.", "It isn't an altermagnet, since a translation takes one spin's atoms to the other's, which makes the two spins' bands the same at every k-point. None of the orders that were searched is one.", "The remaining notes are on the crystal's structure and ground state.", "The magnetic order is undecided, since the lowest states are too close to rank with confidence."]}}